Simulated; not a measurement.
{"property": "capture of carriers at a defect's level", "host": "α-quartz SiO₂", "formula": "SiO2", "space_group": "P3_221", "defect": "Br on a site of O", "symbol": "Br_O", "level": "(+1/0)", "series": ["Capture at the levels of Br_O in α-quartz SiO₂", "Capture at the (+1/0) level of Br_O in α-quartz SiO₂, alone and with a neighbouring defect", "Capture at the (+1/0) level of defects on a site of O in α-quartz SiO₂", "Capture at the (+1/0) level of Br on an anion's site, in several hosts"], "method": "Every value is calculated by DFT, and not measured, in our plane-wave PAW DFT code. Each is under its method's name: the screened hybrid HSE06; DD-r²SCAN, which is r²SCAN with a share of 1/ε∞ = 0.417 of unscreened exact exchange; the middle-range hybrid HISS; or plain r²SCAN, whose gap is too narrow. The cell has 144 sites, on r²SCAN's lattice, with one mean-value k-point and smooth cutoffs centred on 510 eV (HSE06 and HISS) and 540 eV (DD-r²SCAN and r²SCAN). Each charge's start came from a search of many sites, shapes and spins in r²SCAN and HSE06. HSE06 relaxed those starts. To find two states that a downhill path joins, one charge's structure is then given the other charge and relaxed. Each method relaxed both states at those spins, and followed each along the line through the minima, with closed shells kept unpolarised. Lower electronic states were searched for at both minima's structures, and not at the other points. The points take a looser SCF tolerance than the default, which moved a test's energy by under 0.2 meV. Where the carrier leaves its orbital on the defect, the difference of the two curves is extended as a straight line. Levels have Kumagai and Oba's correction (Phys. Rev. B 89, 195205), and count from that method's own band edges. The ions beyond the cell are added, as a second vibration that a point charge displaces, to the relaxation energies, Huang–Rhys factors, light, barriers and cross-sections. Cross-sections follow Alkauskas, Yan and Van de Walle (Phys. Rev. B 90, 075202), on each method's anharmonic curves. All take HSE06's electron–phonon coupling with the bands within 26 meV of the edge, uncorrected for the cell's charge, and a point charge's Sommerfeld factor at HSE06's harmonic mean mass. That analysis is by our own code. There is no spin–orbit coupling, dispersion term, vibrational entropy or narrowing of the gap by vibrations.", "lab_check": {"result": "This kind missed most of the marks that were set before it was compared with measurements. Only its levels passed. The figures are HSE06's, mostly for Si, Ge and GaN, and no gate oxide or silicon nitride was checked.", "levels": "Passed in HSE06 and DD-r²SCAN, and missed in the other two. 55 of 57 were found, and missed by 0.13 eV on average (10% of the gap), and by up to 0.67. DD-r²SCAN's missed by 0.13, HISS's by 0.18 and r²SCAN's by 0.28. Differences within a host missed by 0.14 eV, which is 90% of their mean size, though those over 0.2 eV had the right sign in 93% of pairs. The only three in oxides (Ga₂O₃ and ZnO) were all about 0.4 eV too shallow (34 to 71% of their depth). HSE06's gaps of GaN and AlN are 8% too narrow, and the other hybrids' 5 to 16% too wide. Oxides' gaps may be further off.", "relaxation_energies": "Missed. 20 were too large by 0.17 eV on average (53% of the measured mean), as an offset and not a factor, and the other hybrids' were larger still. In GaN about 0.07 eV of that comes from how the measured ones are defined. Changes within a host were good to 28%, and those over 0.1 eV had the right sign in 96% of pairs. Ten phonon energies were 37% too low, largely as they leave out the ions beyond the cell.", "light": "Missed. All 16 energies were too low, by 0.45 eV on average (17%; DD-r²SCAN's missed by 12% and HISS's by 11%) and by up to 1.3 in ZnO, though changes over 0.2 eV within a host all had the right sign. Ten widths in GaN were within 11% on average, but their order was unreliable.", "cross_sections": "Missed badly. 30 of 44 got a value. The 16 that release under three times their relaxation energy were off by a median factor of 10, and by up to 10⁵. The other 14 were off by a median factor of about 6,000, and by up to 10¹⁰ or more, nearly all too low, as were all 7 at attractive centres.", "barriers": "Missed. The cross-sections' own had a value for only 11, which missed by 0.02 eV on average, or as much as their size. Of the 16 classical barriers on the curves, 8 were under 0.1 eV, and the rest were 0.12 to 2.3 eV. So a high barrier or a small cross-section here doesn't show that the real capture is slow."}, "known_error": "A random sample, of 69 levels of 25 defects, was repeated in HSE06 in a cell about twice as large, at one k-point. In gaps over 2 eV the levels moved by 0.3% of the gap on average, the relaxation energies by 1.5% of their mean and the barriers by 5% of theirs. In narrower gaps those were 1.3%, 7% and 27%, the last mostly in a few cases. Cross-sections typically moved under twofold, but at worst by over 10⁵ (in Ge). By the later, fuller set of those repeats, about one in nine distances between the minima, and one in seven Huang–Rhys factors, moved by 10% or more. Searching 26 crossings in all coordinates changed their barriers by about 20% of their mean, and lowered 5 by over 0.1 eV. In a small cell, VASP's HSE06 repeated 172 sums of the two relaxation energies to 0.3% of their mean in the wider gaps, and to 0.5% in the narrower. In one more it ended in another electronic state, and was 55% higher. A barrier that rests on an extended curve is rough. Searching 47 defects again, with three times the random moves, found a state that was over 0.1 eV lower at 5 of their 154 stable charges (3%), all in oxides.", "definitions": "Q is the mass-weighted distance along the straight line from the higher charge's minimum (x = 0) to the lower's (x = 1). A charge's relaxation energy is its energy at the other's structure above its own minimum. Its phonon energy is from the cell's curvature along Q about that minimum, and its Huang–Rhys factor counts the phonons in its relaxation. A barrier on the curves is the least classical energy at which the two states meet, with the carrier at its band's edge. Tunnelling or a crossing off the line can make a real activation energy far lower, and a repulsive centre's field adds to it. Marcus's is (released − λ)²/4λ, for the mean relaxation energy λ, where the two are within twofold. A capture is inverted if it releases more than the final charge's relaxation energy. Light's energies are vertical ones, between the level and that band's edge. They're given where they lie in the gap and both charges keep the carrier on the defect, and don't show that it glows. A width is at half height, for a Gaussian. It takes one vibration along the line for all those in the cell, and so is narrower than they would give wherever soft and stiff ones both take part. A cross-section is for direct capture by many phonons alone, into one final structure, and is the coefficient over √(3kT/m), with the density-of-states mass. It leaves out capture through excited or hydrogen-like states, other vibrations, Auger capture and light, so a real one can be far larger. The carrier is taken to be in its band, though many oxides trap holes by themselves. A host's atom between the sites, with an empty site beside it, has sometimes just swung aside by about 1 Å, with its bonds whole. A small v is a vacancy.", "notes_with_values_in_HSE06_unless_they_name_another_method": ["Some of these results are doubtful; see the notes after them."], "band_gap_eV": {"HSE06": 7.82, "DD-r²SCAN": 10.58, "HISS": 8.97, "r²SCAN": 6.61}, "level_above_valence_band_eV": {"HSE06": 5.53, "DD-r²SCAN": 7.16, "HISS": 6.27, "r²SCAN": 4.57}, "distance_between_the_minima_u½Å": {"HSE06": 5.32, "DD-r²SCAN": 5.15, "HISS": 5.29, "r²SCAN": 5.39}, "longest_move_of_an_atom_Å": {"HSE06": 0.89, "DD-r²SCAN": 0.87, "HISS": 0.89, "r²SCAN": 0.9}, "part_of_each_relaxation_energy_from_ions_beyond_the_cell_eV": 0.33, "states": [{"charge": 1, "net_spin_μB": 0, "structure_in_HSE06": "One Br lies 0.61 Å from a 2-fold site of O, with 2 Si at 2.26 to 2.30 Å and 2 O at 2.83 to 2.90 Å.", "relaxation_energy_eV": {"HSE06": 3.21, "DD-r²SCAN": 3.36, "HISS": 3.36, "r²SCAN": 3.07}, "phonon_energy_meV": {"HSE06": 49, "DD-r²SCAN": 51, "HISS": 50, "r²SCAN": 48}, "Huang_Rhys_factor": {"HSE06": 61.0, "DD-r²SCAN": 62.0, "HISS": 63.0, "r²SCAN": 60.0}}, {"charge": 0, "net_spin_μB": 1, "structure_in_HSE06": "One Si lies between the sites, with 3 O at 1.60 to 1.64 Å. One Br lies 0.58 Å from a 2-fold site of O, with 1 Si at 2.15 Å. A 4-fold site of Si is empty, 1.32 Å from the Si and 1.79 Å from the Br. Those two atoms are 3.10 Å apart.", "relaxation_is_a_rough_one_from_an_extended_curve_in": "HSE06, DD-r²SCAN, HISS and r²SCAN", "relaxation_energy_eV": {"HSE06": 3.74, "DD-r²SCAN": 3.93, "HISS": 4.26, "r²SCAN": 3.45}, "phonon_energy_meV": {"HSE06": 47, "DD-r²SCAN": 50, "HISS": 48, "r²SCAN": 46}, "Huang_Rhys_factor": {"HSE06": 76.0, "DD-r²SCAN": 75.0, "HISS": 84.0, "r²SCAN": 70.0}}], "electron_capture": {"reaction": "Br_O(+1) + e⁻ → Br_O(0)", "centre": "attractive", "energy_released_eV": {"HSE06": 2.29, "DD-r²SCAN": 3.42, "HISS": 2.71, "r²SCAN": 2.04}, "barrier_rests_on_an_extended_curve_in": "HSE06, DD-r²SCAN, HISS and r²SCAN", "barrier_on_the_curves_eV": {"DD-r²SCAN": 0.04}, "Marcus's_barrier_eV": {"HSE06": 0.1, "DD-r²SCAN": 0.0, "HISS": 0.08, "r²SCAN": 0.11}, "absorbed_light_that_frees_the_carrier_eV": {"HSE06": 5.5, "DD-r²SCAN": 6.78, "HISS": 6.06, "r²SCAN": 5.11}, "doubts_on_the_cross_section": "An attractive centre often captures much faster through its hydrogen-like states. A value over 8.7e-14 cm² passes what s-wave scattering allows at 300 K, so it only shows that the capture is very fast.", "direct_multiphonon_cross_section_at_300_K_cm²": {"HSE06": 3.2e-16, "DD-r²SCAN": 1.8e-12, "HISS": 6.5e-16, "r²SCAN": 1.2e-16}, "its_range_among_the_hybrids_in_decades": 3.8, "in_HSE06": {"coupling_eV_per_u½Å": 0.082, "coupling_taken_at": "Br_O(0)", "Sommerfeld_factor_at_300_K": 25.0, "coefficient_at_300_K_cm³_per_s": 5.4e-09, "cross_section_cm²": {"150 K": 7.4e-18, "450 K": 2.6e-15}, "its_activation_energy_near_300_K_eV": 0.15}}, "hole_capture": {"reaction": "Br_O(0) + h⁺ → Br_O(+1)", "centre": "neutral", "energy_released_eV": {"HSE06": 5.53, "DD-r²SCAN": 7.16, "HISS": 6.27, "r²SCAN": 4.57}, "barrier_on_the_curves_eV": {"DD-r²SCAN": "over 2.5"}, "Marcus's_barrier_eV": {"HSE06": 0.3, "DD-r²SCAN": 0.85, "HISS": 0.4, "r²SCAN": 0.13}, "emitted_light_eV": {"HSE06": 2.32, "DD-r²SCAN": 3.8, "HISS": 2.91, "r²SCAN": 1.49}, "its_width_at_0_K_eV": {"HSE06": 0.67, "DD-r²SCAN": 0.71, "HISS": 0.7, "r²SCAN": 0.64}, "direct_multiphonon_cross_section_at_300_K_cm²": {"HSE06": 2.3e-24, "DD-r²SCAN": "under 1e-24", "HISS": "under 1e-24", "r²SCAN": 3e-20}, "in_HSE06": {"coupling_eV_per_u½Å": 0.021, "coupling_taken_at": "Br_O(0)", "Sommerfeld_factor_at_300_K": 1.0, "coefficient_at_300_K_cm³_per_s": 1.3e-17, "cross_section_cm²": {"150 K": 1e-24, "450 K": 9.2e-24}, "its_activation_energy_near_300_K_eV": 0.06}}, "agreement_between_methods": {"the_level_lies": {"in the gap's upper half": "HSE06, DD-r²SCAN, HISS and r²SCAN"}, "the_lower_barrier_on_the_curves_is": {"the electron's": "HSE06, DD-r²SCAN, HISS and r²SCAN"}, "the_electron's_capture_is": {"not inverted": "HSE06, DD-r²SCAN, HISS and r²SCAN"}, "the_hole's_capture_is": {"inverted": "HSE06, DD-r²SCAN, HISS and r²SCAN"}, "range_of_λ_among_the_hybrids_as_percent_of_its_mean": 9}, "atoms_in_HSE06": {"orbital_that_takes_the_carrier": "By Löwdin's projections at x = 0.5 and one k-point, which can make like atoms differ, it has 59% on Si1 (mostly p), 8% on O1 (mostly p), 7% on O3 (mostly p) and 6% on O4 (mostly p), and 2% on the half of the atoms that is furthest from the defect.", "bonds_and_near_distances_that_change_most_Å_from_+1_to_0": ["Si1–Br1 2.262 → 3.100", "Si2–Br1 2.304 → 2.151", "Si1–O1 1.578 → 1.638", "O3–Si1 1.581 → 1.631", "Si3–O4 1.625 → 1.589", "Si2–O2 1.580 → 1.608"], "columns": "atom | place at x = 0, in Å from the defect's middle | move to x = 1, in Å | moments at x = 0 and 1, in μB | Bader charges likewise", "nearest_atoms": ["Br1 | 0.00 0.00 0.00 | 0.00 -0.05 0.02 | 0.00 0.00 | -0.70 -0.70", "Si1 | 0.12 -2.12 0.77 | 0.11 -0.80 0.38 | 0.00 0.57 | 3.26 2.56", "Si2 | -1.74 0.46 -1.44 | 0.14 -0.02 0.11 | 0.00 0.00 | 3.26 3.24", "O1 | 1.57 -1.92 1.37 | -0.05 -0.03 0.08 | 0.00 0.07 | -1.67 -1.68", "O2 | -2.54 1.49 -0.55 | 0.02 0.03 -0.02 | 0.00 0.00 | -1.67 -1.68", "O3 | 0.03 -3.04 -0.51 | 0.04 -0.06 0.05 | 0.00 0.07 | -1.66 -1.67", "O4 | -1.02 -2.34 1.83 | -0.07 0.06 -0.04 | 0.00 0.07 | -1.67 -1.69", "Si3 | -2.48 -2.01 2.48 | -0.02 0.03 -0.02 | 0.00 0.01 | 3.35 3.35", "O5 | 2.00 -4.66 -0.03 | 0.10 -0.01 -0.14 | 0.00 0.02 | -1.67 -1.68"]}, "curves_in_HSE06": {"columns": "x | Q in u½Å | the cell's energy in eV above its own minimum, of Br_O(+1) | of Br_O(0). Brackets mark a point that the curve leaves out, as one charge's electrons are changing their state there or before it, and a dash one that wasn't obtained.", "points": ["-0.46 | -2.43 | 2.638 | –", "-0.35 | -1.87 | 1.433 | (3.265)", "-0.25 | -1.31 | 0.631 | (2.607)", "-0.15 | -0.78 | 0.206 | (2.248)", "0.00 | 0.00 | 0.000 | (2.065)", "0.12 | 0.66 | 0.109 | (2.133)", "0.25 | 1.33 | 0.373 | (2.119)", "0.38 | 1.99 | 0.712 | 1.819", "0.50 | 2.66 | 1.076 | 1.354", "0.62 | 3.32 | 1.450 | 0.858", "0.75 | 3.99 | 1.851 | 0.420", "0.88 | 4.65 | 2.314 | 0.113", "1.00 | 5.32 | 2.879 | 0.000", "1.14 | 6.07 | 3.676 | 0.159", "1.27 | 6.77 | 4.586 | 0.603", "1.42 | 7.53 | 5.740 | 1.389", "1.57 | 8.37 | 7.199 | 2.572"]}, "host_crystal": {"primitive_cell_Å": ["4.9192 0.0000 0.0000", "-2.4596 4.2602 0.0000", "0.0000 0.0000 5.4160"], "supercell_matrix": [[-2, 1, 0], [-2, -3, 0], [2, 1, 2]], "nearest_image_Å": 13, "means_over_directions_in_r²SCAN": {"optical_permittivity": 2.4, "static_permittivity": 4.5, "mean_longitudinal_optical_phonon_meV": 124}, "masses_of_one_band_and_valley_in_HSE06": {"electron": {"density_of_states": 0.49, "harmonic_mean": 0.49}, "hole": {"density_of_states": 4.2, "harmonic_mean": 3.0}}}, "notes_on_the_results": {"notes_with_values_in_HSE06_unless_they_name_another_method": ["In HSE06, DD-r²SCAN, HISS and r²SCAN an atom moves by over 0.6 Å, so one straight vibration describes the change only roughly.", "In DD-r²SCAN the bound on the hole's barrier holds only on this straight line. Two parabolas with the mean relaxation energy would cross at under half that height, so a bent path may be far lower.", "A level that involves a strongly relaxed state can depend on the cell. "]}, "run_times": ["HSE06 relaxation and search for lower electronic states in our DFT code, 3 runs (144 atoms): 18 to 23 s each on one H200.", "HSE06 in our DFT code: both charges' relaxations, the points of both curves, and the searches for lower electronic states (144 atoms): 156 s on one H200.", "HSE06 relaxation of the perfect supercell, and band edges in the primitive cell, in our DFT code (144 atoms): 15 s on one H200.", "HSE06 electron–phonon couplings with the band edges in our DFT code (144 atoms): 81 s on one H200.", "DD-r²SCAN in our DFT code: both charges' relaxations, the points of both curves, and the searches for lower electronic states (144 atoms): 287 s on one H200.", "DD-r²SCAN relaxation of the perfect supercell, and band edges in the primitive cell, in our DFT code (144 atoms): 14 s on one H200.", "HISS in our DFT code: both charges' relaxations, the points of both curves, and the searches for lower electronic states (144 atoms): 248 s on one H200.", "HISS relaxation of the perfect supercell, and band edges in the primitive cell, in our DFT code (144 atoms): 24 s on one H200.", "r²SCAN in our DFT code: both charges' relaxations, the points of both curves, and the searches for lower electronic states (144 atoms): 557 s on 32 vCPUs (AMD EPYC).", "r²SCAN relaxation of the perfect supercell, and band edges in the primitive cell, in our DFT code (144 atoms): 10 s on 32 vCPUs (AMD EPYC)."]}